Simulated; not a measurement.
{"formula": "FeCoPd2", "space_group": "P4/mmm", "property": "magnetic moments under pressure", "method": {"name": "r²SCAN, from cells of slightly less and more volume with the shape and atoms relaxed, at 0 K", "program": "dft", "known_error": "In our tests of r²SCAN on three strongly magnetic metals, the net moment's fall with pressure was within 12% of the measured one in two of them, but three times too small in YFe₂, and in 29 crystals whose d ln m/d ln V was 1 or more, another meta-GGA found no magnetic order in half, and typically differed by a factor of two in the rest."}, "notes": ["The remaining notes are on the crystal's structure and ground state.", "r²SCAN puts the magnetic metals Cr, Fe and Co too low in energy beside many of their compounds, so one that has been made can seem unstable, most of all where that element is among its competing phases.", "r²SCAN can give a metal moments that are too large, or that the real one lacks, and can choose the wrong order."], "values": {"log_moment_slope_with_log_volume": 0.32, "hydrostatic_bulk_modulus_GPa": 182}, "structure": {"cell": {"a": 3.792, "c": 3.736}, "sites": [["Fe", "1a", 0, 0, 0], ["Co", "1c", 0.5, 0.5, 0], ["Pd", "2e", 0, 0.5, 0.5]], "relaxed_in": "r²SCAN", "starting_structure": "a calculated one from the Alexandria database"}, "ground_state": {"method": "r²SCAN", "program": "dft", "energy_above_hull_meV_per_atom": 68, "magnetic_order": "ferromagnetic"}, "notes_on_the_results": {"notes": ["With 2% less and more volume (steps of 0.02 in ln V), and the shape and atoms relaxed, in the same magnetic order, the pressure changes by +3.81 and −3.46 GPa, which is a bulk modulus of 182 GPa. Each 1% of volume changes a by 0.36% and c by 0.28%.", "The integral of the spin density's size, which is 1.67 μB per atom, changes by −0.67% when squeezed and by +0.59% when stretched, so d ln m/d ln V is 0.32. The net moment changes by −0.038 and +0.032 μB per formula unit."]}, "run_times": {"this_property": ["r²SCAN relaxation in a fixed cell, 5 runs (4 atoms, 3,920 k-points, spin-polarised, 1 step): 17 to 33 s each on 16 vCPUs (Intel Xeon), summing to 1.8 min."]}}